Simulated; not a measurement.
{"formula": "Y6AlSe3", "space_group": "P2_1/m", "property": "relaxed structure and formation energy", "method": {"name": "r²SCAN+rVV10", "program": "dft", "known_error": "On compounds with a large volume per atom in our tests, it missed measured formation enthalpies by 0.06 eV per atom and volumes by 1.7% on average. Its competing phases and elements may have used any of our builds. Put on one zero, their energies agreed within 0.13 meV per atom in nine of ten, but about one magnetic run in fifty ended in another state."}, "notes": ["A learned potential took the relaxation's first steps, and DFT finished it. No distortion of lower symmetry was looked for, except any that an order of spins or orbitals brings, so the crystal may be unstable against one.", "The hull is built from a list of measured and predicted phases of these elements, in the same method. Most of those were relaxed by a learned potential and then loosely by DFT, which in a few left the potential's cell as it was.", "In our tests the cohesive energies of 22 transition metals missed by 0.4 eV per atom on average, and a compound carries its elements' errors in proportion.", "The states at the Fermi level are averaged over about 0.1 eV.", "A label such as Y1 counts that element's sites, in the structure's order.", "The formation energy is relative to hcp Y (ferromagnetic in r²SCAN+rVV10, unlike the real metal; the moments lower that metal by about 40 meV per Y atom), fcc Al and trigonal Se.", "Our list of phases has no other structure of this formula, so none was compared.", "r²SCAN+rVV10 can give a metal moments that are too large, or that the real one lacks, and can choose the wrong order."], "values": {"formation_energy_eV_per_atom": -1.258, "energy_above_hull_meV_per_atom": 84, "cohesive_energy_eV_per_atom": 5.05, "band_gap_eV": 0.0, "states_at_fermi_level_per_eV_per_atom": 0.53, "unenhanced_sommerfeld_coefficient_mJ_per_K2_per_mol_of_atoms": 1.24, "density_g_per_cm3": 5.01, "volume_Å3_per_atom": 26.41, "magnetic_order": "antiferromagnetic", "kind_of_order_is_decided_in_this_method": true, "net_moment_μB_per_formula_unit": 0.0, "dimensions_of_bonding": 3, "is_polar": false, "nearest_neighbours_Å": {"Y–Se": 2.78, "Y–Al": 3.07}, "neighbours": {"Y1": "4 Se (1 at 2.85, 2 at 2.91 and 1 at 3.09 Å) and 1 Y at 3.40 Å [YSe₄, with angles of 85, 99 and 155°]", "Y2": "4 Se (1 at 2.78, 2 at 2.83 and 1 at 2.90 Å) [YSe₄, with angles of 86, 88, 121 and 130°]", "Y3": "2 Se at 3.04 Å, 3 Al (2 at 3.08 and 1 at 3.09 Å) and 6 Y (2 at 3.60, 2 at 3.70 and 2 at 3.75 Å)", "Y4": "3 Se (1 at 2.78 and 2 at 2.80 Å), 2 Al at 3.07 Å and 1 Y at 3.42 Å", "Y5": "3 Se (2 at 2.80 and 1 at 2.98 Å), 1 Al at 3.20 Å and 3 Y (1 at 3.40 and 2 at 3.60 Å)", "Y6": "3 Se (2 at 2.83 and 1 at 3.02 Å), 2 Al at 3.15 Å and 5 Y (1 at 3.42, 2 at 3.70 and 2 at 3.79 Å)", "Al": "8 Y at 3.07 to 3.20 Å", "Se1": "6 Y (4 at 2.83, 1 at 2.85 and 1 at 2.90 Å) [SeY₆ octahedron, angles 84 to 98°]", "Se2": "6 Y (2 at 2.78 and 4 at 2.80 Å) [SeY₆ octahedron, angles 85 to 93°]", "Se3": "7 Y at 2.91 to 3.09 Å"}, "shortest_distances_of_other_pairs_Å": {"Al–Al": 3.93}, "lowest_mixture_of_other_formulas": [{"formula": "Y6AlSe4", "space_group": "Cmcm", "share_of_atoms": 0.733, "formation_energy_eV_per_atom": -1.592, "structure_is_from": "Alexandria"}, {"formula": "Y2AlSe", "space_group": "Cmcm", "share_of_atoms": 0.133, "formation_energy_eV_per_atom": -1.309, "structure_is_from": "Alexandria"}, {"formula": "Y", "share_of_atoms": 0.133}], "energy_above_that_mixture_meV_per_atom": 84}, "structure": {"cell": {"a": 11.799, "b": 3.925, "c": 11.983, "beta": 107.89}, "sites": [["Y", "2e", 0.0017, 0.25, 0.3605], ["Y", "2e", 0.1175, 0.25, 0.9277], ["Y", "2e", 0.3777, 0.25, 0.5311], ["Y", "2e", 0.579, 0.25, 0.9011], ["Y", "2e", 0.6992, 0.25, 0.2514], ["Y", "2e", 0.7694, 0.25, 0.7355], ["Al", "2e", 0.4484, 0.25, 0.303], ["Se", "2e", 0.0629, 0.25, 0.1478], ["Se", "2e", 0.352, 0.25, 0.9242], ["Se", "2e", 0.8277, 0.25, 0.5075]], "relaxed_in": "r²SCAN+rVV10", "before_relaxation": {"source": "a calculated one from the Alexandria database", "space_group": "P2_1/m", "cell": {"a": 11.884, "b": 3.94, "c": 12.004, "beta": 108.24}, "sites": [["Y", "2e", 0.0031, 0.25, 0.3616], ["Y", "2e", 0.1182, 0.25, 0.9307], ["Y", "2e", 0.3801, 0.25, 0.5295], ["Y", "2e", 0.5772, 0.25, 0.9011], ["Y", "2e", 0.6994, 0.25, 0.2527], ["Y", "2e", 0.7678, 0.25, 0.7355], ["Al", "2e", 0.451, 0.25, 0.303], ["Se", "2e", 0.0632, 0.25, 0.1496], ["Se", "2e", 0.3512, 0.25, 0.9235], ["Se", "2e", 0.8264, 0.25, 0.5081]]}}, "notes_on_the_results": {"notes": ["Through its 2 to 4 Se, each Y shares edges with 1 to 5 Y, and corners with 9 to 14 Y (Y–Se–Y 68 to 178°). That count leaves out Al."]}, "run_times": {"relaxation_and_ground_state": ["The learned potential PET-MAD, first guess at the structure, which DFT may not use (20 atoms): 8 s on 4 vCPUs (AMD EPYC).", "r²SCAN+rVV10 single point, 30 runs: from 11 s (20 atoms, 18 k-points, spin-polarised) to 5.7 min (40 atoms, 40 k-points, spin-polarised, light settings) on 16 vCPUs, summing to 53 min.", "r²SCAN+rVV10 relaxation, 2 runs (spin-polarised): 69 s (40 atoms, 42 k-points, 5 steps) and 2.5 min (20 atoms, 80 k-points, 8 steps) on 16 vCPUs.", "r²SCAN+rVV10 single point with band energies (40 atoms, 96 k-points, bands at 98 k-points, spin-polarised): 5.3 min on 16 vCPUs (Intel Xeon).", "Together these used 17 vCPU-hours."]}}